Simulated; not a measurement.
{"material": "amorphous SiO₂/largely crystalline HfO₂ with an oxide layer of Ge, at 3.6×10¹⁴ cations/cm²", "family": "thinner and thicker dipole layers between amorphous silica and largely crystalline hafnia", "design": {"dopant": "Ge", "codopant": null, "share": 50, "cations": 4}, "added_cations_1e14_per_cm2": {"Ge": 3.63}, "method": "Learned potentials made this structure. NEP89 quenched the two films, and PET-MAD relaxed them, and then, with every mass set to 25 u, melted the middle of the stack at 5000 K, held it at 3200 K for 4.5 ps, cooled it to 1400 K in 9 ps and then to 100 K, and relaxed it. r²SCAN at 500 eV (PAW, Γ point, dipole correction) then relaxed it for up to 12 steps, towards 0.12 eV/Å. Atoms tagged 0 stayed where the potentials put them, and those tagged 2 moved as one body. The undoped stacks' and crystalline oxides' values were calculated beforehand in the DFT code, with the same PAW files. A threshold shift is the vacuum step of a blank, which is the same stack with a layer of HfO₂, less this stack's. The blank's layer has as many cations as this one. What HSE06 adds to the blank is taken from a blank with eight. No cell was tested for whether bonds still join the silica to the hafnia.", "check_against_measurements": "At this dose the method failed its check. With La, Al and Y, mean shifts from the blank were 0.165 V off, where predicting no shift gives 0.166, though the three came out in the measured order. From the stack with no layer, which wasn't the check's zero, they were 0.05 V off. The measured values were interpolated or scaled from other doses, and the other elements and quantities are unchecked at this one. No measured shift was compared for Ge.", "limits": "There is no silicon channel, gate metal or fixed charge, and the layer was put at the interface by hand. The potentials have no explicit long-range electrostatics. PET-MAD's energies favour large dipoles more than r²SCAN's do, so it probably exaggerates differences between layers. The slab's free faces can set its gap. The melt's height is fixed by an assumed volume for each oxide, which the added thickness mostly repeats.", "note": "This is one small glass. Its step scatters from glass to glass by 0.6 to 1.2 V, depending on the layer, so only the mean of many is a prediction. A state's shares are as the DFT code divides it among the atoms, and another division would give other shares.", "zero_of_the_shifts": "The blank only adds HfO₂ to HfO₂, which should shift nothing, yet its vacuum step lies 0.21 ± 0.05 V from that of the stack with no layer, for an unknown cause. So the zero of these shifts is unsure by about that much, and those from the blank were mostly more negative than the measured ones.", "threshold_shift_of_all_cells_V": {"mean": 0.013, "standard_error": 0.075, "cells": 125, "mean_from_the_stack_with_no_layer": 0.232}, "r2SCAN": {"vacuum_step_hafnia_less_silica_eV": -0.953, "slab_gap_eV": 3.63, "highest_filled_state_shares": {"O": 0.95, "Si": 0.0, "Hf": 0.05, "Ge": 0.0}, "lowest_empty_state_shares": {"O": 0.38, "Si": 0.0, "Hf": 0.61, "Ge": 0.01}, "threshold_shift_V": -0.236, "largest_force_left_eV_per_angstrom": 0.082, "dopants": {"Ge": {"effective_coordination_number": 4.15, "oxygen_bond_angstrom": 1.774, "share_of_its_oxygens_on_Si": 0.38, "share_of_its_oxygens_on_Hf": 0.56}}, "Si_O_Si_bridges": 43, "oxygens_on_one_Si": 10, "O_O_bonds": 0}, "structure_from_the_learned_potentials": {"cell_angstrom": [10.5, 10.5, 28.0], "elements": "O O Si O O O O O O O Si O O O Si Si O O Si Si O O Si Si O O Si O Si Si O Si Si Si Si Si O Si Si O Si O Si O O O O O Si O O O O O O Si O O O O O O O Si O O Si O O O O O O Hf Hf Hf O O O Hf O O O O O Hf O O O Hf Hf Hf O O O Hf O O O O O Hf O O O O O O O Hf O O O O Hf O Hf O O Hf Hf O O O Hf O O O O O Hf O Hf Hf Hf Hf O Hf O O O Hf O Hf O Ge O O O O Ge O Ge O O Ge", "tags": "101000101101001011110110100000111000111111111010111100001000001000010111221122212111221111121222212112122121221211111212211122222221111211122221111111111111", "positions_angstrom": [[8.612, 8.624, 10.159], [10.096, 2.97, 6.135], [1.386, 9.941, 11.351], [10.276, 7.886, 8.258], [8.275, 9.634, 7.615], [0.673, 5.413, 7.377], [8.203, 8.743, 12.805], [6.567, 9.819, 5.47], [1.205, 6.362, 9.814], [2.499, 0.384, 14.603], [7.968, 6.648, 6.484], [8.879, 7.074, 15.366], [10.433, 0.871, 7.68], [6.603, 4.826, 8.476], [7.519, 10.007, 13.601], [10.237, 1.318, 6.125], [4.466, 4.615, 13.149], [0.202, 2.033, 14.147], [1.684, 1.448, 13.671], [0.79, 6.018, 11.339], [8.426, 7.992, 5.628], [4.292, 1.57, 11.103], [9.278, 3.775, 11.489], [3.906, 7.888, 8.034], [6.07, 3.254, 10.501], [9.047, 0.356, 5.5], [1.273, 0.52, 8.51], [5.052, 3.951, 6.654], [8.095, 9.594, 6.002], [8.754, 8.41, 8.567], [10.126, 7.064, 11.833], [3.944, 8.352, 11.167], [4.527, 2.936, 10.246], [2.573, 0.771, 5.971], [4.541, 2.48, 7.105], [5.128, 10.182, 6.135], [2.415, 8.708, 11.635], [9.796, 3.407, 14.267], [9.295, 8.461, 11.653], [8.479, 0.152, 14.753], [7.263, 3.687, 9.503], [7.081, 0.57, 12.372], [3.669, 5.371, 11.921], [3.671, 4.252, 10.692], [2.144, 5.856, 12.22], [2.347, 10.496, 7.406], [7.96, 2.203, 9.065], [4.578, 6.407, 7.885], [9.718, 2.245, 9.342], [0.169, 4.551, 11.395], [4.38, 6.824, 11.58], [9.58, 2.276, 10.952], [7.896, 7.128, 8.053], [5.435, 1.147, 6.817], [3.135, 2.264, 6.309], [9.962, 4.317, 7.097], [6.122, 9.614, 14.317], [4.354, 2.448, 8.712], [2.32, 7.533, 7.795], [6.473, 6.124, 6.127], [8.878, 5.3, 6.374], [1.109, 0.936, 5.29], [4.113, 8.465, 9.547], [0.96, 6.769, 8.27], [9.624, 3.639, 8.544], [4.681, 8.892, 7.02], [5.628, 5.337, 7.278], [0.922, 1.911, 9.358], [3.78, 10.468, 5.211], [10.389, 9.623, 11.811], [4.331, 3.315, 15.733], [1.393, 9.964, 9.707], [5.718, 5.676, 20.778], [6.973, 2.174, 22.36], [8.681, 3.589, 17.389], [6.126, 2.09, 18.751], [8.441, 5.678, 20.965], [5.719, 2.174, 20.778], [5.681, 0.425, 22.734], [2.751, 7.208, 16.692], [5.679, 7.431, 22.734], [2.388, 9.291, 17.303], [4.905, 1.496, 13.73], [4.311, 5.767, 17.206], [0.426, 3.926, 22.726], [9.557, 7.426, 21.253], [1.71, 0.789, 12.168], [9.751, 7.485, 19.049], [7.462, 1.887, 17.234], [4.279, 9.889, 14.968], [8.805, 0.402, 16.679], [6.975, 9.173, 22.36], [4.76, 10.288, 16.896], [3.193, 2.177, 20.974], [5.722, 9.171, 20.776], [9.556, 3.926, 21.252], [0.427, 0.426, 22.727], [1.738, 7.255, 18.564], [8.443, 9.175, 20.966], [2.594, 1.887, 17.37], [6.993, 7.183, 18.216], [4.305, 7.429, 21.264], [3.871, 8.055, 15.287], [8.123, 7.424, 22.783], [2.868, 3.926, 22.786], [10.04, 9.27, 17.039], [5.68, 3.928, 22.735], [1.875, 5.243, 16.886], [8.12, 3.926, 22.778], [1.718, 9.175, 22.36], [9.8, 3.832, 19.112], [0.426, 7.426, 22.727], [1.903, 0.316, 19.156], [1.153, 7.248, 15.505], [5.654, 5.787, 18.658], [10.095, 2.028, 17.119], [0.802, 2.013, 18.737], [0.469, 5.67, 20.77], [6.997, 4.114, 18.41], [1.719, 5.674, 22.358], [6.975, 5.676, 22.359], [4.674, 7.593, 19.15], [4.511, 0.537, 19.113], [7.478, 9.384, 17.161], [9.556, 0.427, 21.254], [3.191, 9.179, 20.974], [2.867, 0.427, 22.789], [3.192, 5.678, 20.972], [0.466, 2.174, 20.772], [8.122, 0.425, 22.781], [4.307, 0.427, 21.265], [9.898, 0.387, 19.128], [8.683, 7.708, 17.254], [0.726, 9.139, 18.689], [5.974, 9.288, 18.589], [4.308, 3.928, 21.263], [4.573, 3.745, 18.991], [3.289, 3.902, 17.358], [6.96, 0.374, 19.232], [0.468, 9.171, 20.772], [8.439, 2.175, 20.966], [1.72, 2.176, 22.358], [2.865, 7.426, 22.787], [0.7, 5.512, 18.644], [9.75, 5.547, 17.131], [5.352, 0.689, 12.175], [8.204, 4.522, 10.542], [4.803, 9.509, 11.957], [1.83, 3.831, 18.918], [8.73, 3.531, 15.45], [10.352, 6.122, 15.41], [2.473, 2.867, 13.564], [3.209, 0.284, 17.864], [0.242, 4.752, 14.419], [8.819, 3.606, 12.998], [4.116, 3.117, 14.037]]}, "structure_after_r2SCAN": {"cell_angstrom": [10.5, 10.5, 28.0], "elements": "O O Si O O O O O O O Si O O O Si Si O O Si Si O O Si Si O O Si O Si Si O Si Si Si Si Si O Si Si O Si O Si O O O O O Si O O O O O O Si O O O O O O O Si O O Si O O O O O O Hf Hf Hf O O O Hf O O O O O Hf O O O Hf Hf Hf O O O Hf O O O O O Hf O O O O O O O Hf O O O O Hf O Hf O O Hf Hf O O O Hf O O O O O Hf O Hf Hf Hf Hf O Hf O O O Hf O Hf O Ge O O O O Ge O Ge O O Ge", "tags": "101000101101001011110110100000111000111111111010111100001000001000010111221122212111221111121222212112122121221211111212211122222221111211122221111111111111", "positions_angstrom": [[8.56, 8.579, 10.153], [10.096, 2.97, 6.135], [1.247, 9.786, 11.307], [10.276, 7.886, 8.258], [8.275, 9.634, 7.615], [0.673, 5.413, 7.377], [8.076, 8.494, 12.788], [6.567, 9.819, 5.47], [1.151, 6.268, 9.798], [2.36, 0.105, 14.521], [7.968, 6.648, 6.484], [8.54, 6.707, 15.282], [10.433, 0.871, 7.68], [6.603, 4.826, 8.476], [7.351, 9.716, 13.612], [10.237, 1.318, 6.125], [4.29, 4.476, 13.213], [0.06, 1.717, 14.096], [1.561, 1.21, 13.626], [0.695, 5.858, 11.299], [8.426, 7.992, 5.628], [4.285, 1.463, 11.062], [9.246, 3.552, 11.423], [3.906, 7.888, 8.034], [6.072, 3.168, 10.462], [9.047, 0.356, 5.5], [1.273, 0.52, 8.51], [5.052, 3.951, 6.654], [8.095, 9.594, 6.002], [8.754, 8.41, 8.567], [9.995, 6.872, 11.767], [3.812, 8.228, 11.164], [4.525, 2.858, 10.257], [2.573, 0.771, 5.971], [4.541, 2.48, 7.105], [5.128, 10.182, 6.135], [2.244, 8.515, 11.504], [9.58, 3.033, 14.213], [9.193, 8.291, 11.649], [8.279, -0.161, 14.792], [7.246, 3.615, 9.441], [6.934, 0.294, 12.391], [3.564, 5.251, 11.952], [3.65, 4.151, 10.72], [2.03, 5.719, 12.216], [2.347, 10.496, 7.406], [7.948, 2.176, 8.893], [4.578, 6.407, 7.885], [9.735, 2.18, 9.196], [0.121, 4.366, 11.379], [4.259, 6.713, 11.594], [9.561, 2.082, 10.796], [7.896, 7.128, 8.053], [5.435, 1.147, 6.817], [3.135, 2.264, 6.309], [9.962, 4.317, 7.097], [5.953, 9.283, 14.304], [4.354, 2.448, 8.712], [2.32, 7.533, 7.795], [6.473, 6.124, 6.127], [8.878, 5.3, 6.374], [1.109, 0.936, 5.29], [4.105, 8.432, 9.567], [0.96, 6.769, 8.27], [9.624, 3.639, 8.544], [4.681, 8.892, 7.02], [5.628, 5.337, 7.278], [1.007, 1.953, 9.265], [3.78, 10.468, 5.211], [10.294, 9.438, 11.865], [4.11, 3.045, 15.754], [1.203, 9.927, 9.672], [5.338, 5.286, 20.698], [6.592, 1.784, 22.279], [8.333, 3.222, 17.285], [5.76, 1.71, 18.674], [8.061, 5.288, 20.884], [5.338, 1.785, 20.697], [5.3, 0.035, 22.654], [2.427, 6.843, 16.626], [5.299, 7.041, 22.653], [2.068, 8.89, 17.248], [4.812, 1.371, 13.726], [3.944, 5.411, 17.159], [0.046, 3.537, 22.646], [9.177, 7.036, 21.172], [1.636, 0.625, 12.096], [9.392, 7.074, 18.974], [7.164, 1.508, 17.219], [4.066, 9.494, 14.847], [8.534, 0.018, 16.748], [6.595, 8.783, 22.279], [4.438, 9.921, 16.804], [2.813, 1.787, 20.893], [5.341, 8.781, 20.696], [9.175, 3.536, 21.171], [0.046, 0.036, 22.646], [1.391, 6.87, 18.503], [8.062, 8.785, 20.885], [2.272, 1.526, 17.292], [6.634, 6.799, 18.138], [3.925, 7.039, 21.184], [3.572, 7.7, 15.224], [7.742, 7.034, 22.702], [2.487, 3.536, 22.706], [9.73, 8.834, 16.977], [5.299, 3.539, 22.654], [1.519, 4.876, 16.832], [7.74, 3.536, 22.698], [1.337, 8.785, 22.279], [9.425, 3.456, 19.029], [0.045, 7.036, 22.646], [1.539, -0.065, 19.055], [0.828, 6.9, 15.447], [5.309, 5.402, 18.588], [9.795, 1.69, 17.048], [0.47, 1.647, 18.669], [0.088, 5.28, 20.69], [6.634, 3.755, 18.299], [1.339, 5.284, 22.278], [6.594, 5.286, 22.279], [4.311, 7.221, 19.068], [4.135, 0.15, 19.03], [7.165, 9.01, 17.148], [9.176, 0.037, 21.173], [2.81, 8.789, 20.893], [2.486, 0.037, 22.708], [2.811, 5.288, 20.892], [0.085, 1.784, 20.691], [7.742, 0.035, 22.701], [3.926, 0.037, 21.184], [9.511, 0.004, 19.001], [8.329, 7.316, 17.182], [0.399, 8.734, 18.619], [5.617, 8.897, 18.519], [3.927, 3.539, 21.182], [4.212, 3.383, 18.937], [2.935, 3.55, 17.307], [6.57, 0.001, 19.174], [0.087, 8.782, 20.691], [8.058, 1.786, 20.885], [1.339, 1.786, 22.278], [2.485, 7.036, 22.706], [0.334, 5.135, 18.57], [9.403, 5.175, 17.04], [5.225, 0.55, 12.203], [8.2, 4.379, 10.515], [4.518, 9.408, 12.078], [1.472, 3.458, 18.869], [8.444, 3.106, 15.339], [10.024, 5.778, 15.34], [2.331, 2.641, 13.571], [2.868, -0.094, 17.754], [-0.019, 4.4, 14.402], [8.702, 3.253, 12.88], [3.967, 2.935, 14.044]]}, "run_times": ["melt and quench of 2 cells with the learned potential PET-MAD, 64 runs (156 atoms): 2,518 to 5,607 s each on 4 vCPUs (AMD EPYC, Intel Xeon).", "r²SCAN relaxation, 128 runs (156 atoms): 89 to 1,239 s each on 16 vCPUs (AMD EPYC, Intel Xeon).", "HSE06 single point, 3 runs (156 atoms): 444 to 1,556 s each on 16 vCPUs (AMD EPYC, Intel Xeon)."]}